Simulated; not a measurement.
{"formula": "Y4Zr3O12", "space_group": "P-1", "property": "surface energy and band edges", "of": {"face": "(0 1 -2)", "termination": "3 O, with O at 0.24 Å beneath it as cut"}, "method": {"name": "r²SCAN on a slab, with HSE06 for the band edges that are marked so", "program": "dft", "known_error": "In our tests on ten faces, ionisation energies were on average 0.4 eV off in HSE06 and 0.8 in r²SCAN, and up to 1.1 and 1.7 too low (MgO), and seven faces' affinities 0.3 and 0.4 eV off on average, and up to 0.9 and 1.2; the surface energy is untested."}, "notes": ["The band edges are the crystal's own, and leave out the face's states in the gap.", "The cut breaks 7.3 Y–O (2.22 to 2.29 Å) and 4.9 Zr–O (2.09 to 2.17 Å) bonds per nm², for the two new faces together.", "The slab is bare and stoichiometric. A learned potential (PET-OMat) chose its cut and starting positions, from which r²SCAN relaxed it, with its middle held. A reconstruction may have been missed.", "The remaining notes are on the crystal's structure and ground state.", "The gap in r²SCAN is typically 20 to 30% too narrow, by our tests."], "values": {"surface_energy_J_per_m2": 0.99, "ionisation_energy_eV": 6.64, "electron_affinity_eV": 1.93, "ionisation_energy_hse06_eV": 7.39, "electron_affinity_hse06_eV": 1.56, "gap_at_face_eV": 4.26, "filled_surface_states_above_valence_top_eV": 0.45, "tensile_surface_stress_averaged_over_directions_N_per_m": 1.9, "outer_atoms_move_out_from_slab_middle_A": {"O": {"least": -0.25, "greatest": -0.06}}}, "structure": {"cell": {"a": 6.318, "b": 6.37, "c": 6.552, "alpha": 99.88, "beta": 98.48, "gamma": 99.61}, "sites": [["Y", "2i", 0.3027, 0.1345, 0.6097], ["Y", "2i", 0.3871, 0.6996, 0.8659], ["Zr", "1a", 0, 0, 0], ["Zr", "2i", 0.1518, 0.6025, 0.3301], ["O", "2i", 0.0224, 0.6788, 0.8823], ["O", "2i", 0.0787, 0.9126, 0.3046], ["O", "2i", 0.1716, 0.4303, 0.5746], ["O", "2i", 0.3138, 0.0662, 0.9406], ["O", "2i", 0.4114, 0.8115, 0.5657], ["O", "2i", 0.4137, 0.5837, 0.1795]], "relaxed_in": "r²SCAN", "starting_structure": "a calculated one from the Materials Project", "slab": {"atoms": 114, "thickness_A": 18.5, "surface_cell": {"a": 6.32, "b": 13.29, "gamma": 76.5}}}, "ground_state": {"method": "r²SCAN", "program": "dft", "energy_above_hull_meV_per_atom": 0, "magnetic_order": "none"}, "run_times": {"this_property": ["The learned potential PET-OMat, first guess at the structure, which DFT may not use (19 atoms): 9 s on 4 vCPUs (Intel Xeon).", "The learned potential PET-OMat, screening and relaxations of candidate slabs, 4 runs (at most 128 atoms): from 45 s (1 face) to 9.6 min (21 faces) on 16 vCPUs (Intel Xeon), summing to 14 min.", "r²SCAN relaxation in a fixed cell, 6 runs (cell with vacuum): from 45 s (76 atoms, 6 k-points, 6 steps) to 2.0 min (171 atoms, 4 k-points, 7 steps) on 16 vCPUs, summing to 6.8 min.", "r²SCAN single point, 10 runs: from 8 s (19 atoms, 78 k-points) to 76 s (171 atoms, 6 k-points, cell with vacuum) on 16 vCPUs (AMD EPYC), summing to 5.7 min.", "r²SCAN single point, 2 runs (19 atoms): 11 s (64 k-points) and 11 s (56 k-points) on 4 vCPUs (AMD EPYC).", "r²SCAN single point with band energies, 3 runs (cell with vacuum): from 83 s (114 atoms, 8 k-points, bands at 17 k-points) to 2.5 min (171 atoms, 6 k-points, bands at 14 k-points) on 16 vCPUs (AMD EPYC), summing to 6.2 min.", "r²SCAN single point with band energies, 2 runs (19 atoms, bands at 1 k-point): 7 s (3×3×3 k-mesh) and 9 s (36 k-points) on 4 vCPUs (AMD EPYC).", "HSE06 single point with band energies (19 atoms, 3×3×3 k-mesh, bands at 8 k-points): 33 s on 16 vCPUs (Intel Xeon).", "HSE06 single point (76 atoms, 2 k-points, cell with vacuum): 31 min on 16 vCPUs (AMD EPYC).", "HSE06 single point, 2 runs (114 atoms, 2 k-points, cell with vacuum): 41 to 51 min each on 32 vCPUs (Intel Xeon).", "Together these used 66 vCPU-hours.", "These runs were for 3 cuts of its faces together."]}}